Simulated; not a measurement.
{"formula": "C10H17ON", "space_group": "P1", "property": "relaxed structure and formation energy", "method": {"name": "r²SCAN+rVV10", "program": "dft", "known_error": "On molecular and organic crystals with hydrogen in our tests, none with a Hubbard U, it put 14 formation energies 0.1 eV per atom below their measured enthalpies, and made volumes 5% too small, on average. Its competing phases and elements may have used any of our builds. Put on one zero, their energies agreed within 0.13 meV per atom in nine of ten, but about one magnetic run in fifty ended in another state."}, "notes": ["The hull is built from a list of measured and predicted phases of these elements, in the same method. Most of those were relaxed by a learned potential and then loosely by DFT, which in a few left the potential's cell as it was.", "The formation energy leaves out zero-point energy, which matters with so much hydrogen.", "The cohesive energy is relative to free atoms, and not to free molecules.", "An organic compound can lie far above the hull and still keep, since its bonds change only over high barriers.", "A label such as C1 counts that element's sites, in the structure's order.", "The formation energy is relative to graphite, H₂ molecules, O₂ molecules and N₂ molecules.", "Our list of phases has no other structure of this formula, so none was compared.", "In a crystal of molecules, the gap in r²SCAN+rVV10 was typically 35 to 45% narrower than by G₀W₀ in our tests."], "values": {"formation_energy_eV_per_atom": -0.187, "energy_above_hull_meV_per_atom": 109, "cohesive_energy_eV_per_atom": 4.48, "band_gap_eV": 5.68, "gap_is_direct": true, "least_direct_gap_eV": 5.68, "density_g_per_cm3": 1.2, "volume_Å3_per_atom": 7.95, "magnetic_order": "none", "dimensions_of_bonding": 0, "is_polar": true, "nearest_neighbours_Å": {"H–O": 0.97, "C–H": 1.09, "C–N": 1.15, "C–O": 1.43, "C–C": 1.46}, "neighbours": {"C1": "1 N at 1.15 Å and 1 C at 1.46 Å (N–C–C 179°)", "C2, C8 and C10": "2 H at 1.09 to 1.10 Å (107 to 108° apart) and 2 C at 1.52 to 1.55 Å (C–C–C 110 to 112°)", "C3, C4 and C7": "3 H at 1.09 Å and 1 C at 1.53 to 1.54 Å", "C5": "1 O at 1.43 Å and 3 C (2 at 1.53 and 1 at 1.54 Å)", "C6": "1 H at 1.10 Å and 3 C (1 at 1.53, 1 at 1.54 and 1 at 1.57 Å)", "C9": "4 C at 1.46 to 1.57 Å", "H1, H2, H4, H5, H6, H7, H8, H9, H10, H11, H12, H13, H14, H15, H16 and H17": "1 C at 1.09 to 1.10 Å", "H3": "1 O at 0.97 Å, facing 1 N at 1.92 Å (O–H···N 180°)", "O": "1 H at 0.97 Å and 1 C at 1.43 Å", "N": "1 C at 1.15 Å"}, "lowest_mixture_of_other_formulas": [{"formula": "CH4", "space_group": "I-43m", "share_of_atoms": 0.517, "formation_energy_eV_per_atom": -0.258, "structure_is_from": "the Materials Project"}, {"formula": "NH3·H2O", "space_group": "Pbca", "share_of_atoms": 0.241, "formation_energy_eV_per_atom": -0.675}, {"formula": "C", "share_of_atoms": 0.241}], "energy_above_that_mixture_meV_per_atom": 109}, "measured": ["Measured at 298 K: a = 6.084 Å, b = 6.269 Å, c = 7.462 Å, α = 107.31°, β = 104.29° and γ = 101.01° (Journal of Organic Chemistry, 2006; COD 4021477). The relaxed volume is 8.6% smaller. In the measured cell, the relaxed fractional coordinates put every atom but H within 0.12 Å of its measured place, and every H within 0.33 Å. A measured place of H is often rough, above all where it was found with X-rays, which hardly see H and put it too near the atom that it is bonded to. One C atom's nearest N in the measured crystal lies at 1.13 Å, and in the relaxed one those two lie 1.15 Å apart. Either the calculation or the measurement may be at fault, since published coordinates are often much less sure than the cell.", "Measured: volume 8.70 Å³/atom (298 K, diffraction)."], "structure": {"cell": {"a": 5.841, "b": 6.047, "c": 7.329, "alpha": 108.19, "beta": 103.07, "gamma": 100.42}, "sites": [["C", "1a", 0, 0, 0], ["C", "1a", 0.0133, 0.1849, 0.7528], ["C", "1a", 0.4208, 0.564, 0.3239], ["C", "1a", 0.4975, 0.6795, 0.766], ["C", "1a", 0.5485, 0.8184, 0.4796], ["C", "1a", 0.6763, 0.8051, 0.6831], ["C", "1a", 0.7004, 0.2214, 0.9449], ["C", "1a", 0.734, 0.9487, 0.404], ["C", "1a", 0.8425, 0.0551, 0.8438], ["C", "1a", 0.8728, 0.2, 0.5572], ["H", "1a", 0.1132, 0.3651, 0.8646], ["H", "1a", 0.1472, 0.0849, 0.7215], ["H", "1a", 0.2876, 0.9509, 0.379], ["H", "1a", 0.2669, 0.4779, 0.3614], ["H", "1a", 0.3512, 0.5749, 0.1764], ["H", "1a", 0.3452, 0.7602, 0.7712], ["H", "1a", 0.423, 0.488, 0.6719], ["H", "1a", 0.5453, 0.449, 0.3122], ["H", "1a", 0.5871, 0.6913, 0.9181], ["H", "1a", 0.5805, 0.2631, 0.8313], ["H", "1a", 0.5881, 0.1354, 1.0173], ["H", "1a", 0.6353, 0.9576, 0.2616], ["H", "1a", 0.7439, 0.3079, 0.5838], ["H", "1a", 0.8027, 0.6953, 0.6492], ["H", "1a", 0.8275, 0.3892, 0.0585], ["H", "1a", 0.8621, 0.8411, 0.3711], ["H", "1a", 1.0011, 0.2915, 0.4985], ["O", "1a", 0.3706, 0.9497, 0.5098], ["N", "1a", 0.1263, 0.9543, 0.1206]], "relaxed_in": "r²SCAN+rVV10", "before_relaxation": {"source": "a measured one from the Crystallography Open Database", "space_group": "P1", "cell": {"a": 6.084, "b": 6.269, "c": 7.462, "alpha": 107.31, "beta": 104.29, "gamma": 101.01}, "sites": [["C", "1a", 0, 0, 0], ["C", "1a", 0.013, 0.172, 0.75], ["C", "1a", 0.427, 0.583, 0.329], ["C", "1a", 0.51, 0.695, 0.768], ["C", "1a", 0.555, 0.827, 0.483], ["C", "1a", 0.68, 0.814, 0.685], ["C", "1a", 0.717, 0.217, 0.938], ["C", "1a", 0.732, 0.955, 0.41], ["C", "1a", 0.847, 0.053, 0.841], ["C", "1a", 0.878, 0.194, 0.561], ["H", "1a", 0.1109, 0.3222, 0.845], ["H", "1a", 0.1204, 0.0794, 0.7197], ["H", "1a", 0.3155, 0.9577, 0.3966], ["H", "1a", 0.3216, 0.5049, 0.3785], ["H", "1a", 0.3446, 0.5936, 0.2089], ["H", "1a", 0.3953, 0.7789, 0.7832], ["H", "1a", 0.4277, 0.54, 0.6751], ["H", "1a", 0.5411, 0.5007, 0.3085], ["H", "1a", 0.5907, 0.6904, 0.8902], ["H", "1a", 0.6175, 0.2555, 0.8422], ["H", "1a", 0.6252, 0.1395, 0.9997], ["H", "1a", 0.6484, 0.9687, 0.29], ["H", "1a", 0.7755, 0.2905, 0.5904], ["H", "1a", 0.7828, 0.7175, 0.6597], ["H", "1a", 0.8295, 0.3552, 0.0381], ["H", "1a", 0.8378, 0.8635, 0.3825], ["H", "1a", 0.9845, 0.272, 0.5082], ["O", "1a", 0.385, 0.953, 0.513], ["N", "1a", 0.118, 0.962, 0.122]]}}, "notes_on_the_results": {"notes": ["DFT reaches this structure both by itself and after a learned potential has taken the relaxation's first steps. No distortion of lower symmetry was looked for, except any that an order of spins or orbitals brings, so the crystal may be unstable against one.", "Its volume ends 9% smaller than in the measured structure from which it began. The calculation leaves out thermal and zero-point expansion.", "The strongest bonds, judged by their lengths, form separate C₁₀H₁₇ON groups, and the shortest contact between those is H–N at 1.92 Å. Between atoms other than H it is O–N at 2.90 Å.", "No moments survive from a start with parallel spins.", "The band gap is direct, at a point near k = (0.03, 0.17, −0.16). The valence bands are as high at Γ, to within 0.01 eV. Here k is in the reciprocal axes of the conventional cell."]}, "run_times": {"relaxation_and_ground_state": ["The learned potential PET-MAD, first guess at the structure, which DFT may not use (29 atoms): 21 s on 4 vCPUs (AMD EPYC).", "r²SCAN+rVV10 single point, 2 runs (29 atoms, 45 k-points, spin-polarised): 10 s each on 16 vCPUs (AMD EPYC).", "r²SCAN+rVV10 relaxation, 4 runs (29 atoms): from 12 s (36 k-points, 6 steps) to 19 s (45 k-points, 11 steps) on 16 vCPUs (AMD EPYC), summing to 63 s.", "r²SCAN+rVV10 single point with band energies, 3 runs (29 atoms, 48 k-points): from 8 s (bands at 30 k-points) to 13 s (bands at 180 k-points) on 16 vCPUs (AMD EPYC), summing to 30 s.", "Together these used 32 vCPU-minutes."]}}